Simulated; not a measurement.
{"formula": "TlCdHfF7", "space_group": "Cmcm", "property": "Bader charges", "method": {"name": "r²SCAN, with Bader's analysis of the density", "program": "our DFT code", "known_error": "In our tests on over 100 crystals, our DFT code's and VASP's mean charges of an element differed by 0.01 e in the median, and by about 0.3 e at most, in perchlorates, where our DFT code's match a calculation with all the electrons."}, "notes": ["A Bader charge is not an oxidation state: in a salt it's usually smaller, and in an alloy it also counts how the atoms share the space.", "Our own script averages the atoms' charges, and gives any maximum of the density on a bond between two like atoms of a non-metal or metalloid to those atoms.", "The values leave out spin–orbit coupling.", "The remaining notes are on the crystal's structure and ground state.", "The gap of a halide in r²SCAN is typically 25 to 35% too narrow, by our tests.", "With spin–orbit coupling a gap in r²SCAN is usually too narrow, so it needn't be nearer the real one than the gap without."], "values": {"mean_charges_e": {"Tl": 0.92, "Cd": 1.56, "Hf": 2.92, "F": -0.77}, "mean_basin_volumes_Å3": {"Tl": 30.9, "Cd": 13.6, "Hf": 9.4, "F": 14.9}}, "structure": {"cell": {"a": 6.815, "b": 11.052, "c": 8.491}, "sites": [["Tl", "4a", 0, 0, 0], ["Cd", "4c", 0, 0.3082, 0.25], ["Hf", "4c", 0, 0.6932, 0.25], ["F", "4c", 0, 0.5101, 0.25], ["F", "8f", 0, 0.2967, 0.5141], ["F", "8g", 0.1767, 0.8489, 0.25], ["F", "8g", 0.2055, 0.1415, 0.25]], "relaxed_in": "r²SCAN", "starting_structure": "a calculated one from the Materials Project"}, "ground_state": {"method": "r²SCAN", "program": "our DFT code", "energy_above_hull_meV_per_atom": 0, "magnetic_order": "none"}, "run_times": {"this_property": ["Our DFT code, r²SCAN single point with Bader charges (20 atoms, 144 k-points): 58 s on 4 vCPUs (Intel Xeon)."]}}